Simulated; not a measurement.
{"title": "Later ligand exchange, on hydroxylated monoclinic HfO₂(-111), with 2.3 terminal OH and 2.3 bridging OH per nm²: first MoO₂Cl₂ binds at O–H and loses Cl as HCl; and in this step the grafted group loses Cl as HCl to another O–H", "sort": "later ligand exchange", "process": "Steps of this sort occur in a precursor's half-cycle of atomic layer deposition. These molecules and this surface are one of many combinations that were calculated for comparison, and need not be a working process.", "equation": "O–H* + O–MoO₂Cl* → (O)₂MoO₂* + HCl", "notation": "A star marks what is bound to the surface. The atoms before a grafted atom count the surface's hydrogens that its ligands have taken, and it may be bonded to more.", "surface": "hydroxylated monoclinic HfO₂(-111), with 2.3 terminal OH and 2.3 bridging OH per nm², carrying the product of O–H* + MoO₂Cl₂ → O–MoO₂Cl* + HCl. Its Mo atom is bonded to two O of the face's own", "molecules": ["MoO₂Cl₂, dichlorodioxomolybdenum", "HCl, hydrogen chloride"], "series": [{"series": "on several surfaces: first MoO₂Cl₂ binds at X–H and loses Cl as HCl; and in this step the grafted group loses Cl as HCl to another X–H", "what_changes": "the surface", "here": "hydroxylated monoclinic HfO₂(-111), with 2.3 terminal OH and 2.3 bridging OH per nm²"}, {"series": "on hydroxylated monoclinic HfO₂(-111), with 2.3 terminal OH and 2.3 bridging OH per nm²: MoO₂Cl₂ loses one Cl after another, the first as it arrives from the gas", "what_changes": "the number of ligands already lost", "here": 1}], "method": {"slab": "The slab was cut from the bulk crystal, with 3 trilayers, of which the lowest is held. Water was split on it, at places that were sought with the learned potential PET-MAD and ranked in r²SCAN+rVV10. Its back has the same ending, which is held too. The cell has r²SCAN+rVV10's own lattice constants. A terminal OH can lean over to bridge two Hf at almost no change of energy, so an adsorbate can move it. On the like face of ZrO₂ every OH is bridging. For this record DFT relaxed all but the 45 held atoms of the slab's 129 (Hf₃₆MoH₁₁O₈₀Cl), in a periodic cell of 11.87 by 12.09 Å at 114° (1.31 nm²) that is 27.5 Å high.", "dft": "Plane-wave PAW DFT in our DFT code, with a cutoff of 540 eV (around which the plane waves fade out), the Γ point alone, Gaussian smearing of 0.01 eV and a dipole correction. Each gas is one molecule in a box, at the same cutoff. Structures were converged on r²SCAN+rVV10's own forces, to 0.03 eV/Å unless a doubt says otherwise, by our optimiser, in which a learned potential only chooses the next point. Each energy is then a single point with a search for lower electronic states, magnetic ones included. The values in HSE06-D3(BJ), rev-vdW-DF2, RPBE and ωB97M-V are such single points on r²SCAN+rVV10's structures, and not those methods' own minima or saddles. RPBE has no dispersion term, so can put a state that dispersion binds, as it does a large adsorbed molecule, far too high.", "search": "Paths were searched with the potential PET-MAD (PET-MAD-S 1.6, learned from r²SCAN without spin), with D3(BJ) added. From 6 choices of reacting atoms it relaxed 240 poses with the bonds half made, tried to climb from 44 of them to saddles, and drove the bonds from 30 other starts, and found 18 paths, repeats included. The choices were of these sorts: at an OH bonded to two Hf, with that group's own hydrogen; at an O atom bonded to three Hf, with the proton of a neighbour, an OH bonded to two Hf; with the proton of an OH bonded to two Hf, the Mo keeping the bonds that it has. A second learned potential made 138 further searches for saddles. 4 of the lowest paths were then tried in DFT. The record gives one that runs downhill from the gas if there is one, and otherwise the lowest, preferring those without side reactions. Each saddle has a negative curvature in DFT, and was followed down on both sides. A lower path, or another reaction altogether, may exist.", "zero_point_terms": "They are harmonic, from the vibrations of 10 atoms at and around the reacting bonds, with all the others held. Each is for r²SCAN+rVV10's own states, and needn't suit a method whose value is between others."}, "known_errors": ["This sort of step missed our check against measurements. Against 4 measured apparent activation energies, of silanes with silica's OH and of water with Al–CH₃, with zero-point terms added, r²SCAN+rVV10 was off by 0.27 eV on average (31% of their mean size), and too low in 2. On the same structures the error was 0.26 eV (30%) in HSE06-D3(BJ), 0.28 eV (33%) in rev-vdW-DF2, 0.48 eV (56%) in RPBE. Of 5 differences over 0.3 eV between those cases, r²SCAN+rVV10 had the right sign in 3, and was off by 0.45 eV (55%) on average. One reference was measured in supercritical CO₂, and one is our slope through two measured rates. No barrier of a metal precursor, or on a nitride, was checked. As a rough test of energies, one molecule's ligand exchanges in r²SCAN+rVV10 released this share of a whole cycle's measured heat, which includes the film's condensation: 72% for Al₂O₃.", "In 97 random steps of this kind, searched with one potential, a second search with twice the tries found a path more than 0.1 eV lower, or one with no barrier, in 16, where barriers averaged 0.9 eV. Three slower ones hadn't ended, and neither search can find a mechanism that wasn't among its routes.", "On our structures, mostly of non-metals, VASP's single points repeated 133 of r²SCAN+rVV10's barriers to 0.008 eV on average (1% of their mean size), and 159 reaction energies to 0.012 eV (1%). A finer k-mesh moved such values by under 0.01 eV on average (under 1%), and by 0.17 eV at most.", "Energies are electronic ones, extrapolated to no smearing, with no zero-point, thermal or entropy terms and no spin–orbit coupling. They hold for this slab and coverage, and the slab's size wasn't varied for this case."], "doubts": ["Some of these results are doubtful; see the notes after them."], "reacting_bonds": {"site_and_mechanism": "with the proton of an OH bonded to two Hf, the Mo keeping the bonds that it has", "bonds_to_form": ["H118–Cl129"], "bonds_to_break": ["O115–H118"], "bonds_free_to_break_or_stay": ["Mo126–Cl129"]}, "outcome": "Two saddles were found on the path. The path's largest rise is from the surface before the step to the products apart.", "values": [{"quantity": "barrier"}, {"quantity": "reverse barrier, out of an earlier well"}, {"quantity": "largest rise", "definition": "Each method's own largest rise from one state to a later one, between the reactants and the products, among the states that it calculated. In r²SCAN+rVV10 it's from the surface before the step to the products apart.", "eV": {"r²SCAN+rVV10": 2.47, "HSE06-D3(BJ)": 2.21, "rev-vdW-DF2": 2.21, "RPBE": 1.45, "ωB97M-V": 2.52}, "agreement": "The slab's 4 methods with dispersion span 0.31 eV, or 13% of r²SCAN+rVV10's value.", "zero_point_term_to_add_eV": {"r²SCAN+rVV10": -0.15}}, {"quantity": "reaction energy", "definition": "The energy of the products apart less that of the surface before the step. It's negative where the step releases energy. The surface after was relaxed from this path's end, and may not be in its lowest form.", "eV": {"r²SCAN+rVV10": 2.47, "HSE06-D3(BJ)": 2.21, "rev-vdW-DF2": 2.21, "RPBE": 1.45, "ωB97M-V": 2.52}, "agreement": "The slab's 4 methods with dispersion agree on the sign, and span 0.31 eV, or 13% of r²SCAN+rVV10's value. RPBE, without dispersion, has the same sign as r²SCAN+rVV10.", "zero_point_term_to_add_eV": {"r²SCAN+rVV10": -0.15}}, {"quantity": "reaction energy to the lowest product found", "definition": "The same equation's energy, to the lowest product of a separate search over sites and conformers, which a learned potential proposed and DFT relaxed. No path to that product was calculated. This case's series take this value. Its route or site, before it relaxed: at an O atom bonded to three Hf, with the proton of a neighbour, an OH bonded to two Hf.", "eV": {"r²SCAN+rVV10": 1.7, "HSE06-D3(BJ)": 1.63, "rev-vdW-DF2": 1.49, "RPBE": 0.91, "ωB97M-V": 1.58}, "agreement": "The slab's 4 methods with dispersion agree on the sign, and span 0.21 eV, or 12% of r²SCAN+rVV10's value. RPBE, without dispersion, has the same sign as r²SCAN+rVV10."}, {"quantity": "reaction energy before anything leaves", "definition": "The energy of the path's end less that of the surface before the step.", "eV": {"r²SCAN+rVV10": 2.25, "HSE06-D3(BJ)": 1.96, "rev-vdW-DF2": 2.02, "RPBE": 1.36, "ωB97M-V": 2.34}, "agreement": "The slab's 4 methods with dispersion agree on the sign, and span 0.38 eV, or 17% of r²SCAN+rVV10's value. RPBE, without dispersion, has the same sign as r²SCAN+rVV10.", "zero_point_term_to_add_eV": {"r²SCAN+rVV10": -0.11}}, {"quantity": "desorption energy of what leaves", "definition": "The energy of the products apart less that of the path's end. It includes the surface's relaxation afterwards, and no barrier to it was searched for.", "eV": {"r²SCAN+rVV10": 0.22, "HSE06-D3(BJ)": 0.25, "rev-vdW-DF2": 0.19, "RPBE": 0.09, "ωB97M-V": 0.18}, "agreement": "The slab's 4 methods with dispersion agree on the sign, and span 0.07 eV, or 32% of r²SCAN+rVV10's value. RPBE, without dispersion, has the same sign as r²SCAN+rVV10.", "zero_point_term_to_add_eV": {"r²SCAN+rVV10": -0.04}}], "notes": ["Where two minima follow each other on the path, the saddle between them wasn't located. They can differ in conformation or in bonding.", "The first search's path had its top at +3.13 eV from the surface before the step in r²SCAN+rVV10, and a saddle at which none of the step's bonds was clearly changing. So the search was repeated from another seed. This record gives the second path. The first's last energy is +1.95 eV."], "states": {"about": "All of these are r²SCAN+rVV10's, unless a key names another method. An atom's number is its place in the cell, and a bonded neighbour is any atom within about 1.3 times the sum of the covalent radii, which at a saddle can be a mere contact. Energies count from the surface before the step, with any arriving gas far away. An imaginary wavenumber is from DFT's curvature along a direction that the optimiser's model gave, so its size is a lower limit. Stiff vibrations are the harmonic ones above 1300 cm⁻¹, of the atoms around the reacting bonds alone. A slab's gap and edges are those of the whole thin slab at its k-points, surface states and underside included, so they aren't the material's own. Where a molecule has no bound empty level, its LUMO is a state of its box. The dipole is the whole cell's, and is positive where its positive end is on top.", "in_order": [{"state": "the surface before the step", "is": "a minimum", "energy_eV": 0.0, "lengths_Å": {"H118–Cl129": 4.29, "O115–H118": 0.97, "Mo126–Cl129": 2.27}, "stiff_vibrations_per_cm": [3700], "bonded_neighbours_Å": {"O115": "H118 0.97, Hf108 2.15, Hf92 2.19", "H118": "O115 0.97", "Mo126": "O127 1.75, O128 1.77, O121 1.78, O109 2.16, Cl129 2.27", "Cl129": "Mo126 2.27"}, "bader_charges_e": {"O115": -1.29, "H118": 0.6, "Mo126": 2.67, "Cl129": -0.5}, "gap_eV": {"r²SCAN+rVV10": 2.73, "HSE06-D3(BJ)": 3.78}, "band_edges_from_the_vacuum_eV": {"r²SCAN+rVV10": {"highest_filled": -7.3, "lowest_empty": -4.58}, "HSE06-D3(BJ)": {"highest_filled": -8.04, "lowest_empty": -4.26}}, "dipole_e_Å": -0.2}, {"state": "the path's start", "is": "a minimum", "energy_eV": 0.0, "lengths_Å": {"H118–Cl129": 4.29, "O115–H118": 0.97, "Mo126–Cl129": 2.27}}, {"state": "saddle 1", "is": "a saddle", "energy_eV": 1.95, "lengths_Å": {"H118–Cl129": 1.36, "O115–H118": 1.52, "Mo126–Cl129": 4.43}, "angles_deg": {"O115–H118–Cl129": 173, "Mo126–Cl129–H118": 69}, "imaginary_wavenumber_per_cm": 28, "stiff_vibrations_per_cm": [1864], "bonded_neighbours_Å": {"O115": "Hf108 2.01, Hf92 2.01", "H118": "Cl129 1.36", "Mo126": "O128 1.68, O127 1.79, O109 1.79, O121 1.81", "Cl129": "H118 1.36"}, "bader_charges_e": {"O115": -1.27, "H118": 0.44, "Mo126": 2.71, "Cl129": -0.52}, "gap_eV": {"r²SCAN+rVV10": 3.59, "HSE06-D3(BJ)": 4.58}, "dipole_e_Å": -0.72}, {"state": "intermediate 1", "is": "a minimum", "energy_eV": 0.53, "lengths_Å": {"H118–Cl129": 2.35, "O115–H118": 0.98, "Mo126–Cl129": 6.01}, "stiff_vibrations_per_cm": [3494], "bonded_neighbours_Å": {"O115": "H118 0.98, Hf108 2.15, Hf92 2.18", "H118": "O115 0.98", "Mo126": "O128 1.69, O127 1.78, O109 1.80, O121 1.80", "Cl129": "Hf102 2.54"}, "bader_charges_e": {"O115": -1.3, "H118": 0.6, "Mo126": 2.71, "Cl129": -0.74}, "gap_eV": {"r²SCAN+rVV10": 3.47, "HSE06-D3(BJ)": 4.42}, "dipole_e_Å": -0.53}, {"state": "intermediate 2", "is": "a minimum", "energy_eV": 0.84, "lengths_Å": {"H118–Cl129": 2.67, "O115–H118": 0.97, "Mo126–Cl129": 5.85}}, {"state": "saddle 2", "is": "a saddle", "energy_eV": 2.33, "lengths_Å": {"H118–Cl129": 1.28, "O115–H118": 3.25, "Mo126–Cl129": 4.68}, "angles_deg": {"O115–H118–Cl129": 92, "Mo126–Cl129–H118": 6}, "imaginary_wavenumber_per_cm": 213, "stiff_vibrations_per_cm": [2944], "bonded_neighbours_Å": {"O115": "Hf92 1.96, Hf108 1.98", "H118": "Cl129 1.28", "Mo126": "O128 1.69, O127 1.78, O109 1.79, O121 1.80", "Cl129": "H118 1.28"}, "bader_charges_e": {"O115": -1.25, "H118": 0.3, "Mo126": 2.71, "Cl129": -0.31}, "gap_eV": {"r²SCAN+rVV10": 3.77, "HSE06-D3(BJ)": 4.83}, "dipole_e_Å": -0.52}, {"state": "intermediate 3", "is": "a minimum", "energy_eV": 2.2, "lengths_Å": {"H118–Cl129": 1.28, "O115–H118": 4.25, "Mo126–Cl129": 3.42}}, {"state": "the path's end", "is": "a minimum", "energy_eV": 2.25, "lengths_Å": {"H118–Cl129": 1.29, "O115–H118": 4.69, "Mo126–Cl129": 4.28}, "stiff_vibrations_per_cm": [2735], "bonded_neighbours_Å": {"O115": "Hf92 1.96, Hf108 1.98", "H118": "Cl129 1.29", "Mo126": "O128 1.70, O127 1.78, O109 1.79, O121 1.79", "Cl129": "H118 1.29"}, "bader_charges_e": {"O115": -1.24, "H118": 0.35, "Mo126": 2.72, "Cl129": -0.38}, "gap_eV": {"r²SCAN+rVV10": 3.76, "HSE06-D3(BJ)": 4.81}, "dipole_e_Å": -0.65}, {"state": "the surface after the step", "is": "a minimum", "bonded_neighbours_Å": {"O115": "Hf92 1.96, Hf108 1.98", "Mo126": "O128 1.69, O127 1.79, O109 1.79, O121 1.80"}, "bader_charges_e": {"O115": -1.25, "Mo126": 2.71}, "gap_eV": {"r²SCAN+rVV10": 3.87, "HSE06-D3(BJ)": 4.92}, "band_edges_from_the_vacuum_eV": {"r²SCAN+rVV10": {"highest_filled": -7.53, "lowest_empty": -3.67}, "HSE06-D3(BJ)": {"highest_filled": -8.25, "lowest_empty": -3.33}}, "dipole_e_Å": -0.4}, {"state": "the leaving gas", "is": "a molecule of HCl", "lengths_Å": {"H118–Cl129": 1.28}, "stiff_vibrations_per_cm": [2969], "bonded_neighbours_Å": {"H118": "Cl129 1.28", "Cl129": "H118 1.28"}, "bader_charges_e": {"H118": 0.29, "Cl129": -0.29}, "homo_lumo_gap_eV": {"r²SCAN+rVV10": 7.77, "HSE06-D3(BJ)": 8.29}}]}, "structures": {"about": "Positions in Å of the reacting groups and the atoms that hold them, with the vacuum along +z. The slab is periodic in its plane, so two bonded atoms may be printed a cell apart. The minima and saddles are r²SCAN+rVV10's.", "the path's start": "Hf92 7.74 5.33 14.49; Hf108 4.99 7.15 15.03; O109 10.27 8.93 15.27; O115 6.67 6.34 16.11; H118 7.19 7.00 16.59; O121 8.24 8.81 16.79; Mo126 9.91 8.86 17.40; O127 10.77 7.36 17.12; O128 10.64 10.46 17.20; Cl129 9.59 8.80 19.65", "saddle 1": "Hf92 7.68 5.39 14.59; Hf108 5.03 7.10 15.09; O109 10.63 10.49 17.00; O115 6.67 6.39 16.01; H118 7.14 5.83 17.35; O121 8.22 9.08 16.69; Mo126 9.82 8.98 17.53; O127 10.66 7.64 16.69; O128 9.73 8.83 19.20; Cl129 7.67 5.23 18.45", "saddle 2": "Hf92 7.66 5.42 14.64; Hf108 5.04 7.10 15.11; O109 10.63 10.51 17.02; O115 6.67 6.42 16.00; H118 7.44 7.10 19.08; O121 8.22 9.08 16.68; Mo126 9.81 8.99 17.51; O127 10.65 7.65 16.69; O128 9.65 8.77 19.18; Cl129 6.58 6.26 19.53", "the path's end": "Hf92 7.66 5.42 14.64; Hf108 5.04 7.10 15.11; O109 10.63 10.51 17.01; O115 6.66 6.41 16.01; H118 8.66 7.51 20.10; O121 8.23 9.10 16.69; Mo126 9.81 9.00 17.52; O127 10.65 7.66 16.70; O128 9.70 8.82 19.21; Cl129 7.86 6.55 20.44"}, "notes_on_the_results": {"doubts": ["The program warned of the lowest product in HSE06-D3(BJ) (dispersion reference change).", "At saddle 2 none of the step's own bonds is clearly forming or breaking: each is either well beyond a bond's length or little changed by the unstable mode, in which H118 moves most. So it's either a very loose saddle or that of another motion on the way, such as a group's turning. Values that rest on it are this path's, and a better path may lie lower.", "This path's product lies 0.8 eV above the lowest that was found in r²SCAN+rVV10, so the rise to it is this path's alone, and the step's may be far lower."]}, "run_times": ["search for the lowest product with the learned potential PET-MAD and D3(BJ), 2 runs (129 to 131 atoms): 318 to 749 s each on 16 vCPUs (AMD EPYC).", "first guesses at the step's saddles with the learned potential PET-MAD and D3(BJ), 3 runs (129 to 131 atoms): 373 to 1,430 s each on 16 vCPUs (AMD EPYC).", "relaxations with a learned potential, and not DFT, 2 runs (127 to 129 atoms): 20 to 42 s each on one shared H100.", "checks of the proposed structures with the learned potential PET-MAD and D3(BJ), 4 runs (129 to 131 atoms): 40 to 158 s each on 8 vCPUs (AMD EPYC, Intel Xeon).", "r²SCAN+rVV10 relaxation in our DFT code, with the learned potential PET-MAD choosing the steps, 10 runs (126 to 129 atoms): 44 to 372 s each on 16 vCPUs (AMD EPYC, Intel Xeon, Intel Xeon 6975P-C).", "r²SCAN+rVV10 single point in our DFT code, with a search for lower electronic states, 23 runs (126 to 129 atoms): 95 to 560 s each on 16 vCPUs (AMD EPYC, Intel Xeon).", "r²SCAN+rVV10 relaxation of a molecule in our DFT code, with the learned potential PET-MAD choosing the steps, 3 runs (2 to 5 atoms): 17 to 34 s each on 8 vCPUs (AMD EPYC, Intel Xeon).", "r²SCAN+rVV10 single point of a molecule in our DFT code, with a search for lower electronic states, 3 runs (2 to 5 atoms): 17 to 39 s each on 8 vCPUs (AMD EPYC, Intel Xeon).", "relaxations with the learned potential PET-MAD and D3(BJ), 2 runs (127 to 129 atoms): 72 to 87 s each on 16 vCPUs (AMD EPYC).", "search for the step's paths with the learned potential PET-MAD and D3(BJ), 2 runs (129 atoms): 6,478 to 15,147 s each on 16 vCPUs (AMD EPYC, Intel Xeon).", "searches for saddles and their ends with a learned potential, and not DFT, 6 runs (129 atoms): 23 to 400 s each on one shared H100.", "turning groups about their bonds, with no energies, 2 runs: 2 to 4 s each on 4 vCPUs (AMD EPYC).", "r²SCAN+rVV10 search for saddles and their ends in our DFT code, with the learned potential PET-MAD choosing the steps, 2 runs (129 atoms): 9,549 to 15,992 s each on 16 vCPUs (AMD EPYC).", "rev-vdW-DF2 single point in our DFT code, with a search for lower electronic states, 4 runs (127 to 129 atoms): 72 to 114 s each on 16 vCPUs (AMD EPYC, Intel Xeon).", "RPBE single point in our DFT code, with a search for lower electronic states, 4 runs (127 to 129 atoms): 60 to 96 s each on 16 vCPUs (AMD EPYC).", "HSE06-D3(BJ) single point in our DFT code, with a search for lower electronic states, 2 runs (127 to 129 atoms): 975 to 2,126 s each on 16 vCPUs (Intel Xeon).", "ωB97M-V single point in our DFT code, with a search for lower electronic states, 2 runs (127 to 129 atoms): 2,790 to 5,694 s each on 16 vCPUs (AMD EPYC 9755, Intel Xeon).", "rev-vdW-DF2 single point of a molecule in our DFT code, with a search for lower electronic states, 2 runs (2 atoms): 18 to 57 s each on 8 vCPUs (AMD EPYC, Intel Xeon).", "RPBE single point of a molecule in our DFT code, with a search for lower electronic states, 2 runs (2 atoms): 16 to 31 s each on 8 vCPUs (Intel Xeon).", "HSE06-D3(BJ) single point of a molecule in our DFT code, with a search for lower electronic states, 2 runs (2 atoms): 17 to 62 s each on 8 vCPUs (AMD EPYC, Intel Xeon).", "ωB97M-V single point of a molecule in our DFT code, with a search for lower electronic states, 2 runs (2 atoms): 104 to 160 s each on 8 vCPUs (Intel Xeon).", "HSE06-D3(BJ) single point in our DFT code, with a search for lower electronic states (129 atoms): 24 s on one H200.", "ωB97M-V single point in our DFT code, with a search for lower electronic states (129 atoms): 66 s on one H200.", "rev-vdW-DF2 single points on 4 structures in our DFT code, with a search for lower electronic states, 2 runs (129 atoms): 330 to 373 s each on 16 vCPUs (AMD EPYC).", "RPBE single points on 4 structures in our DFT code, with a search for lower electronic states, 2 runs (129 atoms): 212 to 337 s each on 16 vCPUs (AMD EPYC, Intel Xeon).", "HSE06-D3(BJ) single points on 4 structures in our DFT code, with a search for lower electronic states (129 atoms): 3,698 s on 16 vCPUs (AMD EPYC).", "ωB97M-V single points on 4 structures in our DFT code, with a search for lower electronic states (129 atoms): 9,059 s on 16 vCPUs (AMD EPYC).", "r²SCAN+rVV10 force constants by finite differences in our DFT code, 12 runs (127 to 129 atoms): 685 to 2,296 s each on 16 vCPUs (AMD EPYC, Intel Xeon).", "r²SCAN+rVV10 force constants by finite differences in our DFT code, 2 runs (2 atoms): 80 to 143 s each on 8 vCPUs (Intel Xeon).", "HSE06-D3(BJ) single points on 4 structures in our DFT code, with a search for lower electronic states (129 atoms): 87 s on one H100.", "ωB97M-V single points on 4 structures in our DFT code, with a search for lower electronic states (129 atoms): 264 s on one H100.", "HSE06-D3(BJ) single point in our DFT code, with a search for lower electronic states (129 atoms): 24 s on one H100.", "ωB97M-V single point in our DFT code, with a search for lower electronic states (129 atoms): 65 s on one H100."]}